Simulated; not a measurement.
{"formula": "VO(PO4)", "space_group": "P4/n", "property": "refractive index and optical absorption", "method": {"name": "r²SCAN+rVV10 by independent particles, moved to HSE06's gap, without excitons, local fields, phonons or spin–orbit coupling", "program": "dft", "known_error": "In our tests on 54 crystals with direct gaps over 1.2 eV, it missed the refractive index measured below the gap by 3% on average, while Abbe numbers were about a quarter too high, and absorption near the edge was often only half the measured."}, "notes": ["Local fields would lower the index and the absorption most for light polarised perpendicular to its layers. In our tests on four layered semiconductors, that index less the one within the layers was 0.2 to 0.6 too high, so a large birefringence may be half the real one, and a small one many times too small or of the wrong sign.", "The onsets share the error of HSE06's gap. In our tests on 25 oxides of early transition metals to which it gave 2 to 4 eV, HSE06 missed the measured gap, mostly an edge of absorption, by 0.4 eV on average, and was usually too wide.", "Coordinates of k are in the reciprocal axes of the conventional cell.", "The remaining notes are on the crystal's structure and ground state.", "In our tests on thirteen oxides of pentavalent V, the gap in r²SCAN was from 13% narrower than the measured one to 30% wider, and more often wider."], "structure": {"origin_choice": 2, "cell": {"a": 6.006, "c": 4.243}, "sites": [["V", "2c", 0.25, 0.25, 0.2958], ["P", "2a", 0.25, 0.75, 0], ["O", "2c", 0.25, 0.25, 0.6671], ["O", "8g", 0.05, 0.6961, 0.7903]], "relaxed_in": "r²SCAN+rVV10", "starting_structure": "a calculated one from the Materials Project"}, "values": {"refractive_index_at_long_wavelengths": 2.09, "electronic_permittivity": 4.35, "refractive_index_at_589_nm": 2.17, "refractive_index_at_589_nm_by_polarisation": {"across c": 2.17, "along c": 2.18}, "birefringence_at_long_wavelengths": 0.044, "birefringence_at_589_nm": 0.015, "abbe_number": 16, "onset_of_direct_absorption_at_1_per_μm_eV": 3.72, "onset_above_band_gap_eV": 0.07, "onset_of_direct_absorption_at_10_per_μm_eV": 3.94, "direct_absorption_at_589_nm_per_μm": 0, "efficiency_of_an_ideal_solar_cell_0.5_μm_thick_by_direct_absorption_percent": 0.5}, "ground_state": {"method": "r²SCAN+rVV10", "program": "dft", "energy_above_hull_meV_per_atom": 0, "magnetic_order": "none"}, "notes_on_the_results": {"notes": ["Every transition is moved up by 1.31 eV, which makes the least direct gap 3.72 eV, as in HSE06. The band gap in HSE06 is 3.65 eV, and without phonons nothing is absorbed between the two.", "The transition across r²SCAN+rVV10's least direct gap, at a point near k = (0.17, 0.08, 0.4), is weak: its Kane energy 2|p|²/m is 0.02 eV, as a mean over polarisations (0.01 across c and 0.02 along c). No transition at that point up to 3.0 eV higher has a mean Kane energy of 1 eV.", "The polarisations' onsets lie close together: their spread, from where one reaches 1 per μm to where all do, is 0.01 eV.", "Up to 11 eV, the mean ε₂, smoothed by 0.1 eV, has peaks of 6.8 at 4.3 eV, 6.3 at 5.5 eV, 4.3 at 6.3 eV and 4.0 at 7.8 eV.", "The remaining notes are on the crystal's structure and ground state.", "The crystal's relaxation began in space group P-1 with 14 atoms in the primitive cell, and ended within 0.03 Å of the higher symmetry of space group P4/n."]}, "run_times": {"this_property": ["HSE06 single point with band energies (14 atoms, 54 k-points, bands at 7 k-points): 11 s on 16 vCPUs (AMD EPYC).", "r²SCAN+rVV10 single point with independent-particle optics (14 atoms, 128 k-points, 95 bands, k·p interpolation between the k-points): 34 s on 4 vCPUs (Intel Xeon).", "r²SCAN+rVV10 single point with independent-particle optics (14 atoms, 128 k-points, 1 k-point for the optics, 30 empty bands): 17 s on 4 vCPUs (Intel Xeon).", "Together these used 6.3 vCPU-minutes."]}}